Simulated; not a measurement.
{"material": "rutile TiO₂ with 2 Y for Ti and 2 interstitial Li in 8 formula units, in the lowest arrangement found, stress-free", "wanted": "its energy against competing phases", "series": ["rutile TiO₂ with 2 Y for Ti in 8 formula units, made neutral, in the lowest arrangement found, stress-free: what makes it neutral changes", "rutile TiO₂ with 2 M for Ti and 2 interstitial Li in 8 formula units, in the lowest arrangement found, stress-free: M changes", "rutile TiO₂ with n times 1 Y for Ti and 1 interstitial Li, in the lowest arrangement found, stress-free: the share changes"], "method": "Plane-wave PAW DFT in VASP 6.6.1 (a patched build, r10), at 0 K and without spin, in a neutral periodic cell, Ti₆Y₂Li₂O₁₆. It has a cutoff of 600 eV, mostly the GW potentials, a correction for Pulay stress, and 16 k-points, moved a quarter of a step off Γ. The learned potential PET-MAD relaxed all 82 distinct arrangements of the added and missing atoms. It then searched for distortions from 222 shaken starts, and PBEsol relaxed its lowest minimum. The arrangements had two searches, of which the second and longer favoured symmetric ones, and replaced the first only if PBEsol put it 3 meV per formula unit lower. As the cell repeats, its added Y and Li atoms form an endless network of sites under 4.7 Å apart. Each functional relaxed the atoms and the lattice itself, and went on downhill wherever a vibration at Γ was unstable, alone or with a strain, whose stiffness was taken from the learned potential. So only distortions with this cell's period were tried. Each other phase has its own search and relaxations, in a cell and on a k-mesh of its own. HSE06's energies are for the r²SCAN+rVV10 structures, as PBEsol's on a fine k-mesh plus the hybrid's change from it on a coarse one.", "definitions": "A formula unit is that of the undoped host, TiO₂, with its share of any added or missing atoms. Energies have no zero-point or thermal part, and no surfaces. A cell's framework is the bonds of the cations on Ti's sites, up to 1.3 times each one's mean length. The cell counts as its phase while it keeps most of the ideal framework's bonds, gains few others, and keeps roughly its shape, so it may be tilted, distorted, or rebuilt around a dopant. Coordinations are Hoppe's effective ones.", "known_errors": ["Against measurements, where the first method is judged by marks that were set beforehand.", "The enthalpy from undoped rutile to anatase, brookite and α-PbO₂-type TiO₂, in r²SCAN+rVV10, PBEsol, the LDA and HSE06: 3 changes are off by 169%, 287%, 240% and 305% of their mean size (mark 50%); the sign is right in 0, 0, 0 and 0 of 3 (mark 100%). That misses.", "Every method here puts undoped anatase, brookite and α-PbO₂-type TiO₂ below rutile, though all three are measured to lie above it.", "In four cases, finer k-meshes moved these energies by up to 1.5 meV per formula unit (6% of that difference), and HSE06's by up to 4 meV (1% of that one).", "A doped cell is one arrangement, and not an average over them. So the arrangement, and the cell's shape, can decide the sign of a change, and of a trend with the share.", "The learned potential slightly favours polar forms. Of the first 135 cells that were searched again from another seed, two ended lower, by 1 and 4 meV per formula unit. "], "doubts": ["Some of these results are doubtful; see the notes after them."], "the anatase phase's energy over the rutile one's, in meV per formula unit": {"r²SCAN+rVV10": -49.1, "PBEsol": -69.5, "LDA": -74.4, "HSE06": -86.0, "methods_agree_on_the_sign": "yes"}, "changes": {"from": "rutile TiO₂, stress-free", "the anatase phase's energy over the rutile one's, in meV per formula unit": {"r²SCAN+rVV10": -44.8, "PBEsol": -6.7, "LDA": -39.8, "HSE06": 5.3, "methods_agree_on_the_sign": "no"}}, "each_phase_in_r²SCAN+rVV10": {"rutile": {"space_group": "Ima2", "a_b_c_A": [4.834, 4.834, 3.118], "volume_per_formula_unit_A3": 36.27, "mean_bond_A_and_coordination": {"Ti": [1.918, 4.9], "Y": [2.24, 5.9], "Li": [1.873, 3.8]}, "framework's_bonds": {"ideal": 48, "lost": 2, "new": 0}, "largest_shift_from_an_ideal_site_A": 0.59, "HSE06_gap_eV": 4.26}, "anatase": {"space_group": "P-1", "a_b_c_A": [3.82, 3.686, 10.829], "volume_per_formula_unit_A3": 37.7, "mean_bond_A_and_coordination": {"Ti": [1.916, 5.2], "Y": [2.328, 6.7], "Li": [1.912, 5.0]}, "framework's_bonds": {"ideal": 48, "lost": 2, "new": 2}, "largest_shift_from_an_ideal_site_A": 1.01, "HSE06_gap_eV": 3.65}}, "notes_on_the_results": {"doubts": ["The anatase cell is partly rebuilt, since its framework has 2 bonds that the ideal phase lacks."]}, "run_times": ["a search with the learned potential PET-MAD, 2 runs (26 atoms): 157 to 175 s each on 16 vCPUs (AMD EPYC).", "a search with the learned potential PET-MAD, 2 runs (26 atoms): 246 to 346 s each on 32 vCPUs (AMD EPYC).", "PBEsol relaxation in VASP, 4 runs (26 atoms): 187 to 340 s each on 16 vCPUs (AMD EPYC, Intel Xeon).", "PBEsol forces on displaced atoms in VASP, 9 runs (26 atoms): 951 to 1,664 s each on 16 vCPUs (AMD EPYC, Intel Xeon).", "r²SCAN+rVV10 relaxation in VASP, 3 runs (26 atoms): 811 to 1,760 s each on 16 vCPUs (AMD EPYC).", "PBEsol permittivity and Born charges by perturbation theory in VASP, 3 runs (26 atoms): 1,160 to 2,290 s each on 16 vCPUs (AMD EPYC, Intel Xeon).", "r²SCAN+rVV10 forces on displaced atoms in VASP, 8 runs (26 atoms): 610 to 1,658 s each on 16 vCPUs (AMD EPYC, Intel Xeon).", "r²SCAN+rVV10 relaxation under constant forces in VASP, 2 runs (26 atoms): 934 to 1,305 s each on 16 vCPUs (AMD EPYC).", "r²SCAN+rVV10 levels on a fine mesh in VASP (26 atoms): 508 s on 16 vCPUs (AMD EPYC).", "PBEsol relaxation under constant forces in VASP, 2 runs (26 atoms): 392 to 422 s each on 16 vCPUs (AMD EPYC).", "PBEsol levels on a fine mesh in VASP, 3 runs (26 atoms): 208 to 468 s each on 16 vCPUs (AMD EPYC, Intel Xeon).", "LDA relaxation in VASP, 3 runs (26 atoms): 406 to 1,131 s each on 16 vCPUs (AMD EPYC, Intel Xeon).", "LDA forces on displaced atoms in VASP, 9 runs (26 atoms): 247 to 961 s each on 16 vCPUs (AMD EPYC, Intel Xeon).", "LDA permittivity and Born charges by perturbation theory in VASP (26 atoms): 1,771 s on 16 vCPUs (AMD EPYC).", "LDA relaxation under constant forces in VASP, 4 runs (26 atoms): 344 to 1,250 s each on 16 vCPUs (AMD EPYC).", "LDA levels on a fine mesh in VASP (26 atoms): 335 s on 16 vCPUs (AMD EPYC).", "HSE06 single point in VASP, 2 runs (26 atoms): 500 to 686 s each on 32 vCPUs (AMD EPYC, Intel Xeon).", "dielectric-dependent hybrid single point in VASP (26 atoms): 644 s on 32 vCPUs (AMD EPYC)."]}